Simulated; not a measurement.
{"formula": "SiC", "space_group": "F-43m", "property": "a dopant's or impurity's charge states, levels and formation energy", "of": {"defect": "interstitial O"}, "series": ["Guests between the atoms in SiC (F-43m)", "O between the atoms in different crystals"], "results": {"r²SCAN": {"method": {"name": "r²SCAN supercell at one k-point, searched from several starting structures in PBEsol, with more supplied afterwards, corrected for its size, and set against HSE06's band edges, with the energies of the states that are stable or nearly so from a larger supercell of 144 atoms", "program": "VASP 6.6.1 for the supercells and the alignment of the band edges, and our DFT code for the host's permittivities, gap in HSE06 and competing phases, with our own scripts for the search, the relaxations and the size correction", "known_error": "As it's run here, against 10 measured levels of interstitials (all in Si or Ge), this method was 0.08 eV off on average, or 7% of the gap (18% at worst), where guessing mid-gap is 27% off. Any that it didn't find in the gap (2) count as at its edge. That passed our mark. The tests of the method as it's run here weren't blind: the calculation, and our rules for which values count, were refined after results on those cases had been seen, though nothing was fitted to them. Formation energies were checked only for 8 interstitial 3d metals in Si, and were 0.43 eV (16%) from measured ones on average, and mostly too low.", "formation_energies": "They are VASP's, all raised by 0.06 eV, which is our DFT code's difference from it on single points at a charge of 0, each with its own elements. That is because VASP's PAW files here are lighter."}, "values": {"host_band_gap_in_HSE06_eV": 2.23, "stable_charges": null, "transition_levels": [{"charges": "+4/+2", "above_valence_band_eV": null, "below_conduction_band_eV": null}, {"charges": "+2/+1", "above_valence_band_eV": null, "below_conduction_band_eV": null}, {"charges": "+1/0", "above_valence_band_eV": 0.66, "below_conduction_band_eV": 1.56}], "formation_energy_with_fermi_level_at_valence_band_top_eV": {"+4": 4.75, "+3": 5.0, "+2": null, "+1": 4.86, "0": 5.52, "-2": 10.47}, "formation_energy_with_fermi_level_in_mid_gap_eV": 5.52, "growth_for_these_energies": {"favours_the_defect": "most", "chemical_potentials_from_elements_at_0_K_eV": {"O": -4.24}, "in_equilibrium_with": ["elemental C", "solid SiO₂ from the Materials Project"]}, "unpaired_electrons": {"+4": 0, "+2": 0, "+1": 1, "0": 0}, "capture_of_a_carrier": {"charge_before": 1, "captures": "electron", "zero_phonon_line_eV": 1.56, "relaxation_energy_eV": 1.83, "mean_phonon_energy_meV": 42, "huang_rhys_factor": 43.7, "classical_barrier_to_nonradiative_capture_eV": 0.01, "emission_peak_if_radiative_eV": null, "emission_width_at_300_K_eV": null}}, "bader_charges": {"method": "Bader's partition of r²SCAN's density in our DFT code, on VASP's structures and spins, in units of e. They are usually much smaller than formal charges.", "by_the_cell's_charge": {"+4": {"guest": -1.68, "nearest_neighbours": [{"element": "Si", "count": 4, "mean_charge": 2.92, "in_the_perfect_crystal": 2.89}]}, "+1": {"guest": -1.56, "nearest_neighbours": [{"element": "C", "count": 1, "mean_charge": -1.0, "in_the_perfect_crystal": -2.89}]}, "0": {"guest": -1.49, "nearest_neighbours": [{"element": "Si", "count": 1, "mean_charge": 3.0, "in_the_perfect_crystal": 2.89}, {"element": "C", "count": 1, "mean_charge": -1.59, "in_the_perfect_crystal": -2.89}]}}}, "second_code": {"method": "Our DFT code repeated the stable states in r²SCAN as single points on VASP's structures and spins, with its own PAW files and its own energies of the elements. It then searched each for a lower electronic state, with the spin free and the atoms held. The structures, the band edges, any change in a larger supercell and any hydrogen-like estimate are taken from the first calculation, so those aren't checked.", "levels_above_valence_band": {"(+1/0)": {"VASP_eV": 0.66, "dft_eV": 0.65, "difference_as_percent_of_the_gap": -0.6}}, "formation_energy_from_the_elements_in_mid_gap": {"VASP_eV": 1.22, "dft_eV": 1.28, "difference_as_percent": 5.2}, "search_by_charge": {"+4": "It found no state more than 0.05 eV lower.", "+1": "It found no state more than 0.05 eV lower.", "0": "It found no state more than 0.05 eV lower."}}}, "HSE06": {"method": {"name": "HSE06 supercell at one k-point, with the atoms relaxed from where r²SCAN left them after a search in PBEsol, and from the structures that were supplied afterwards, and corrected for its size, with r²SCAN's changes of energy in a larger supercell of 144 atoms", "program": "Our DFT code, after the semilocal runs in VASP 6.6.1, with our own scripts for the search, the relaxations and the size correction", "known_error": "As it's run here, against 9 measured levels of interstitials (all in Si or Ge), this method was 0.13 eV off on average, or 12% of the gap (28% at worst), where guessing mid-gap is 26% off. Any that it didn't find in the gap (2) count as at its edge. That missed our pass mark, since it lacked over a fifth of the levels. It gave no value for 1 more. The tests of the method as it's run here weren't blind: the calculation, and our rules for which values count, were refined after results on those cases had been seen, though nothing was fitted to them."}, "values": {"host_band_gap_eV": 2.23, "stable_charges": [1, 0], "further_charges_may_be_stable": true, "transition_levels": [{"charges": "+1/0", "above_valence_band_eV": 0.48, "below_conduction_band_eV": 1.75}], "capture_of_a_carrier": {"charge_before": 1, "captures": "electron", "zero_phonon_line_eV": 1.75, "relaxation_energy_eV": 1.9, "mean_phonon_energy_meV": 44, "huang_rhys_factor": 43.6, "classical_barrier_to_nonradiative_capture_eV": 0.0, "emission_peak_if_radiative_eV": null, "emission_width_at_300_K_eV": null}}}, "DD-RSH-CAM": {"method": {"name": "DD-RSH-CAM supercell at one k-point, with the atoms relaxed from where r²SCAN left them after a search in PBEsol, and from the structures that were supplied afterwards, and corrected for its size, with r²SCAN's changes of energy in a larger supercell of 144 atoms", "program": "Our DFT code, after the semilocal runs in VASP 6.6.1, with our own scripts for the search, the relaxations and the size correction", "known_error": "As it's run here, against 9 measured levels of interstitials (all in Si or Ge), this method was 0.23 eV off on average, or 20% of the gap (54% at worst), and mostly too high, where guessing mid-gap is 26% off. Any that it didn't find in the gap (2) count as at its edge. That missed our pass mark, since it lacked over a fifth of the levels. It gave no value for 1 more. The tests of the method as it's run here weren't blind: the calculation, and our rules for which values count, were refined after results on those cases had been seen, though nothing was fitted to them."}, "values": {"host_band_gap_eV": 2.44, "stable_charges": null, "transition_levels": [{"charges": "+4/+1", "above_valence_band_eV": null, "below_conduction_band_eV": null}, {"charges": "+1/0", "above_valence_band_eV": 0.67, "below_conduction_band_eV": 1.77}], "capture_of_a_carrier": {"charge_before": 1, "captures": "electron", "zero_phonon_line_eV": 1.77, "relaxation_energy_eV": 1.88, "mean_phonon_energy_meV": 42, "huang_rhys_factor": 44.4, "classical_barrier_to_nonradiative_capture_eV": 0.0, "emission_peak_if_radiative_eV": null, "emission_width_at_300_K_eV": null}}}}, "agreement": "This defect has no settled list of stable charges in r²SCAN or DD-RSH-CAM, so the functionals aren't compared on those, or on whether it has donor or acceptor levels. The one level that can be compared is (+1/0): r²SCAN, HSE06 and DD-RSH-CAM put it 30%, 22% and 27% of the way up their gaps, and differ by 8% of the gap. Levels that aren't settled in r²SCAN and DD-RSH-CAM are left out of this comparison, and may differ more. These results aren't independent: they share the structures that were supplied, the hybrids otherwise start from r²SCAN's structures and spins, or from each other's, and try no other charge, and r²SCAN takes HSE06's band edges.", "formation_energy_from_the_elements_in_mid_gap": {"about": "The guest comes from its element at 0 K, and any atom that it replaces returns to its own, so no compound limits their chemical potentials. The Fermi level is in the middle of HSE06's gap, and each method has its own lowest charge there. The elements have r²SCAN's structures and magnetic orders in each method, but for weak moments and moves worth under 0.05 eV, and any change that r²SCAN found in a larger supercell is added in each. Unless it's noted otherwise, the r²SCAN and rev-vdW-DF2 values are VASP's, shifted by our DFT code's difference from it on single points in r²SCAN. The HSE06 value comes from the same code and supercells as its levels, with no dispersion forces. The rev-vdW-DF2 value comes from single points in VASP on r²SCAN's structures and spins, at each charge within 0.5 eV of the lowest in r²SCAN. HSE06's and rev-vdW-DF2's formation energies haven't been checked against measurements.", "r²SCAN": {"program": "VASP, shifted towards our DFT code", "charge": 0, "energy_eV": 1.28}, "HSE06": {"program": "our DFT code", "charge": 0, "energy_eV": 1.3, "by_charge_with_fermi_level_at_valence_band_top_eV": {"+1": 0.82, "0": 1.3}}, "rev-vdW-DF2": {"program": "VASP, shifted towards our DFT code", "charge": 0, "energy_eV": 1.17}, "agreement": {"on_the_sign": "they agree", "spread_eV": 0.13, "spread_as_percent_of_the_mean_size": 10}}, "explaining_quantities": {"about": "These are for the first supercell, and the charges that came out stable, except those whose energy is only an estimate. Each functional relaxes from the last one's structure, and stops once it's predicted to gain under 8 meV more (16 in r²SCAN, after its first step), so distances may be a few hundredths of an Å off its own minimum, or still the last one's. One k-point can split bonds that should be equal, by as much as 6% for a soft centre in a narrow gap, and so a splitting of that size doesn't show a real distortion. A guest's move off its site may be false too. Orbitals are Kohn–Sham ones at the supercell's one k-point, which misses the band edges, and count from that functional's own valence-band top with no correction for the cell's charge, so they aren't transition levels. The nearest atoms needn't all be bonded.", "host_band_edges_on_r²SCAN's_structure_with_the_mean_potentials_aligned": {"r²SCAN": {"valence_band_top_eV": 0.0, "conduction_band_bottom_eV": 1.72}, "HSE06": {"valence_band_top_eV": -0.49, "conduction_band_bottom_eV": 1.74}}, "host_static_permittivity_in_r²SCAN_principal_values": [9.9, 9.9, 9.9], "r²SCAN": {"moments_and_shares": "within VASP's atomic spheres", "by_charge": {"+4": {"is_settled": false, "nearest_atoms_Å": {"Si": [1.82, 1.91, 2.09, 2.14]}, "largest_move_of_a_host_atom_Å": 2.54, "the_cell's_moment_μB": 0, "highest_filled_orbital": {"eV": -0.34, "percent_on_the_guest": 1}, "lowest_empty_orbital": {"eV": 1.21, "percent_on_the_guest": 3}}, "+1": {"is_settled": false, "no_atom_moved_in_this_functional": true, "nearest_atoms_Å": {"C": [1.4, 2.63], "Si": [1.75, 1.75]}, "largest_move_of_a_host_atom_Å": 0.57, "the_cell's_moment_μB": 1, "moment_on_the_guest_μB": 0.04, "highest_filled_orbital": {"eV": -0.01, "percent_on_the_guest": 7}, "lowest_empty_orbital": {"eV": 1.96, "percent_on_the_guest": 9}}, "0": {"is_settled": false, "nearest_atoms_Å": {"C": [1.4, 2.42], "Si": [1.59, 2.06]}, "largest_move_of_a_host_atom_Å": 0.49, "the_cell's_moment_μB": 0, "highest_filled_orbital": {"eV": -0.13, "percent_on_the_guest": 4}, "lowest_empty_orbital": {"eV": 2.37, "percent_on_the_guest": 2}}}}, "HSE06": {"moments_and_shares": "Hirshfeld's and Voronoi's, in our DFT code", "by_charge": {"+1": {"nearest_atoms_Å": {"C": [1.39, 2.64], "Si": [1.75, 1.75]}, "largest_move_of_a_host_atom_Å": 0.56, "the_cell's_moment_μB": 1, "moment_on_the_guest_μB": 0.09, "highest_filled_orbital": {"eV": -0.02, "percent_on_the_guest": 5}, "lowest_empty_orbital": {"eV": 2.57, "percent_on_the_guest": 5}}, "0": {"nearest_atoms_Å": {"C": [1.4, 2.42], "Si": [1.59, 2.06]}, "largest_move_of_a_host_atom_Å": 0.48, "the_cell's_moment_μB": 0, "highest_filled_orbital": {"eV": -0.16, "percent_on_the_guest": 1}, "lowest_empty_orbital": {"eV": 2.9, "percent_on_the_guest": 1}}}}, "DD-RSH-CAM": {"moments_and_shares": "Hirshfeld's and Voronoi's, in our DFT code", "by_charge": {"+4": {"is_settled": false, "nearest_atoms_Å": {"Si": [1.79, 1.89, 2.08, 2.15]}, "largest_move_of_a_host_atom_Å": 2.54, "the_cell's_moment_μB": 0, "highest_filled_orbital": {"eV": -0.35, "percent_on_the_guest": 0}, "lowest_empty_orbital": {"eV": 2.28, "percent_on_the_guest": 3}}, "+1": {"is_settled": false, "nearest_atoms_Å": {"C": [1.39, 2.63], "Si": [1.74, 1.74]}, "largest_move_of_a_host_atom_Å": 0.56, "the_cell's_moment_μB": 1, "moment_on_the_guest_μB": 0.09, "highest_filled_orbital": {"eV": -0.05, "percent_on_the_guest": 5}, "lowest_empty_orbital": {"eV": 2.85, "percent_on_the_guest": 3}}, "0": {"is_settled": false, "nearest_atoms_Å": {"C": [1.4, 2.42], "Si": [1.58, 2.06]}, "largest_move_of_a_host_atom_Å": 0.47, "the_cell's_moment_μB": 0, "highest_filled_orbital": {"eV": -0.17, "percent_on_the_guest": 1}, "lowest_empty_orbital": {"eV": 3.14, "percent_on_the_guest": 1}}}}}, "structure": {"host": {"relaxed_in": "r²SCAN", "relaxed_by": "our DFT code", "cell": {"a": 4.357}, "sites": [["Si", "4a", 0, 0, 0], ["C", "4c", 0.25, 0.25, 0.25]], "starting_structure": "a measured one from the Crystallography Open Database"}, "defect_in_r²SCAN": {"supercell_vectors_Å": [[0.0, -4.357, 8.713], [8.713, 0.0, 4.357], [-4.357, 8.713, 0.0]], "the_16_nearest_atoms_from_the_guest_by_charge_Å": {"+4, not settled": [["Si", 1.17, -1.02, 0.94], ["Si", 1.08, 1.11, -1.11], ["Si", -1.26, 1.1, 1.25], ["Si", -1.29, -1.27, -1.14], ["C", -0.14, -2.12, 1.59], ["C", 2.08, 2.09, 0.07], ["C", 2.09, -0.09, -2.09], ["C", -0.1, 2.09, -2.1], ["C", 2.06, -0.07, 2.21], ["C", -0.08, 2.09, 2.24], ["C", -2.26, 2.08, 0.06], ["C", -0.09, -2.27, -2.08], ["C", -2.27, -0.07, -2.09], ["C", 2.12, -2.26, 0.01], ["C", -2.24, -0.11, 2.24], ["C", -2.33, -2.25, 0.02]], "+1, not settled": [["C", -1.4, 0.01, -0.01], ["Si", 0.49, -1.18, 1.18], ["Si", 0.49, 1.19, -1.19], ["C", 1.41, 2.22, 0.0], ["C", 1.42, 0.01, 2.22], ["C", 1.4, 0.0, -2.23], ["C", 1.41, -2.23, -0.01], ["Si", -2.11, -1.17, -1.18], ["Si", -2.11, 1.18, 1.18], ["Si", 2.48, 1.11, 1.09], ["Si", 2.47, -1.1, -1.12], ["C", -0.82, -2.12, 2.13], ["C", -0.82, 2.13, -2.14], ["C", -0.84, 2.15, 2.16], ["C", -0.84, -2.15, -2.17], ["Si", 0.26, 3.26, 1.08]], "0, not settled": [["C", -1.17, 0.64, -0.43], ["Si", 0.5, -0.97, 1.16], ["Si", 0.17, 1.54, -1.36], ["C", 1.43, -1.95, -0.12], ["C", 1.41, 0.33, 2.11], ["Si", -2.07, -0.7, -1.34], ["C", 1.28, 0.36, -2.35], ["Si", -2.04, 1.54, 0.91], ["Si", 2.38, -0.74, -1.24], ["C", 1.3, 2.52, -0.19], ["C", -0.85, -1.85, 2.05], ["Si", 2.39, 1.43, 0.91], ["C", -0.88, -1.8, -2.32], ["Si", 0.23, -2.9, -1.23], ["C", -0.86, 2.52, 2.0], ["Si", 0.24, 1.44, 3.1]]}}}, "notes": {"on all the methods": ["Charges from +4 to −2 were calculated, in a supercell of 72 atoms whose images lie 9.7 Å apart. There, at one mean-value k-point, away from Γ, VASP relaxed 27 defect structures with PBEsol, and then, with r²SCAN, the best at each charge that the defect held. A relaxation stops, often at its first step in the second functional, once it is predicted to gain under 4 meV more in the first or 8 meV in the second (16 after its first step), and that gain is counted. One that runs out of steps may have up to 50 meV left. The size correction (after Kumagai and Oba) uses a static permittivity of 9.9. Of the structures in PBEsol, 12 began from random places, at a charge of 0. Where PBEsol left other forms near the best there, the lowest few were relaxed in r²SCAN too. Last, three in PBEsol began from the best structure of a nearby charge. That stage found no clearly lower state that is counted. Since the first supercell's size can decide between close structures, one more of them, at a charge of 0, was relaxed in r²SCAN in a larger one too. No clearly lower state came of that. After all that, five more structures were supplied, since other runs of ours suggested a lower state or a further stable charge. At +4, +3, +2 and +1 there were four that we had reached by relaxations, at this charge or others, from a starting structure with the guest in a host atom's place and that atom beside it. At +1 there was one that we had relaxed from a structure of a separate search of ours for the same defect, in which learned potentials proposed the starting structures and r²SCAN relaxed them in a wider supercell. Each was relaxed in r²SCAN in the first supercell and, if it was sound there, in the larger one, which decides. At +4, +3, +2 and +1 it gave the only state that the defect holds by itself in r²SCAN. This study's search in PBEsol hadn't reached +4, +3, +2 and +1. Each form that we had reached so was also tried in PBEsol at any nearby charge where it seemed promising, and only the best were supplied.", "But for what was supplied, only its likeliest places and some random ones were calculated, so a lower one may have been missed.", "A guest that takes a host atom's site, and leaves that atom between the others, can count as this defect too, but the search often misses such forms. The values aren't compared with those of the two as separate defects, which may cost less.", "Only the nearest neighbours are listed, so longer bonds may be left out.", "Every value leaves out spin–orbit coupling, which in r²SCAN hardly changes the host's gap.", "The host was relaxed with its symmetry kept. On a coarser k-mesh that both codes took, VASP's gap with the supercell's PAW files differs from our DFT code's in HSE06 by +0.004 eV (+0.2%), and in DD-RSH-CAM by +0.025 eV (+1.0%).", "DD-RSH-CAM's share of exact exchange comes from the electronic permittivity in r²SCAN, and wasn't made self-consistent. Fitted to the screening in the random-phase approximation on r²SCAN's bands, its inverse range is 1.45 Å⁻¹.", "The search can still miss a lower structure. In 91 settled defects of a random sample, twelve further random starting structures at each charge that they held lowered the least energy at some Fermi level by over 0.1 eV in 11, in r²SCAN's first supercell. The median of those falls was 0.4 eV (17% of the gap), and the largest 1.9 eV. Counting unstable charges too, 27 of 424 states fell by over 0.1 eV. This record's values include no such further random structures.", "To scale any error here, 0.1 eV is 4.5% of this crystal's gap in HSE06. The tests and other runs of ours that the methods' notes cite mostly used earlier builds of the programs."], "on r²SCAN": ["Aligned by the mean electrostatic potential, HSE06's valence-band top lies 0.49 eV below r²SCAN's, and its conduction-band bottom 0.01 eV above r²SCAN's, whose gap is 1.72 eV with the supercell's settings. Unless it is said below, a deep level stays put while those edges move, so its depth changes by that edge's shift.", "With r²SCAN, VASP also relaxed the states that are stable or nearly so in a larger supercell, of 144 atoms whose images lie 12.7 Å apart, and corrected them likewise. That changed their energies by −0.05 eV at +4, −0.05 eV at +3, 0.00 eV at +2, −0.07 eV at +1 and +0.08 eV at 0. The results include those changes, while the structures and the relaxation that follows a capture are the first cell's. Any other charge takes the change of the nearest one that was repeated. Counting from the valence-band top, the first cell alone gave (+4/+1) at 0.04 eV; (+1/0) at 0.51 eV. Not all of that is settled. A still larger cell might move (+1/0) by up to as much again, either way.", "No negative state was found to be stable in the gap (though the crossing (0/−2) lies only 0.25 eV inside the conduction band).", "At a charge of 0, it has 1 C at 1.40 Å and 1 Si at 1.59 Å. At a charge of +1, with one unpaired electron and 66% of the atoms' spin on one C, it has 1 C at 1.40 Å. At a charge of +4, it has 4 Si at 1.82 to 2.14 Å, and one C atom has moved 2.5 Å away from it, and two C have formed a bond of 1.27 Å.", "At a charge of −2 it or the atoms near it can rearrange, but the best such structure that was found misses being stable by 0.50 eV where it comes nearest: it has 4 Si at 1.79 Å.", "From its element at 0 K, whatever else that would form, it costs 4.24 eV less.", "At a charge of +1 the defect can capture an electron from the conduction-band bottom, which frees 1.56 eV. The atoms then move, by 3.5 amu^½ Å in mass-weighted distance, and give 1.83 eV to phonons, which is more than that, so it gives off no light. Of that relaxation, 0.11 eV is the correction for the cell's size, mostly for the ions' polarisation beyond it. The motion and its forces are only those within the cell. By the forces that set off that motion, the phonons' mean energy is 42 meV, and so the Huang–Rhys factor is 44. The two states' parabolas cross 0.01 eV up, which is the classical barrier to capture without light. Any error in HSE06's gap passes into these energies. Stiff modes rule the phonons' mean energy, so the Huang–Rhys factor is a lower bound. In our tests of an earlier version of this method in GaN, emission peaks were 0.15 to 0.9 eV too low, or 4 to 26% of its gap.", "The study stops at a charge of +4, though the defect may have more electrons to lose. So a level may be missing, and the formation energy too high where the Fermi level is low.", "The closed shell at a charge of +2 came out unstable beside a stable open one, from whose structure it may not have been started. So a lower form or spin of it may have been missed, and its energy and levels aren't settled.", "These numbers aren't settled, and are only for information. The charges that came out stable are +4, +1 and 0. With the Fermi level at the valence-band top, the formation energy came out at 6.26 eV at a charge of +2. Counted from the valence-band top, the runs put the level (+4/+1) at 0.04 eV.", "With the Fermi level at the valence-band top, the formation energy is 9.29 eV at a charge of −1. By these runs that charge is never stable, and in a larger cell the defect may not keep it.", "O₂ is taken as no richer than at 1000 K and 1 bar, and all else is at 0 K.", "The size correction reaches 3.4 eV in the first supercell, so the energy at a charge of +4 and +3 is less sure. Its structure at a charge of +2 isn't described here, and may differ by bonds that are broken or made.", "The chemical potentials rest on energies at 0 K in r²SCAN, by our DFT code, of the elements, the host and any competing phases, each relaxed within its symmetry and searched for lower magnetic states in small cells. Those phases were picked from lists of known and predicted crystals by earlier calculations and learned potentials' estimates, so one may have been missed. Unmeasured cells that seem to be only the host with a little of the guest weren't counted.", "At a charge of +4 it has in effect taken one C's site in the first supercell, so the atom without a site is the host's."], "on HSE06": ["Our DFT code then relaxed the perfect cell and eight of the defect's structures in HSE06, on the same lattice. The perfect cell's atoms hardly moved. The valence-band top is the perfect cell's highest level, moved by HSE06's step from its k-point to the true top, and the gap of 2.2 eV is HSE06's by our DFT code.", "The study in r²SCAN has these doubts. The closed shell at a charge of +2 came out unstable beside a stable open one, from whose structure it may not have been started. So a lower form or spin of it may have been missed, and its energy and levels aren't settled. The hybrid started only from what was supplied, and from that study's structures, so a level beside a charge of +2 isn't settled here either.", "At each structure's end our DFT code searched for a lower electronic state, with the net spin free. The atoms were held in that search, so it can miss a state that is lower only once they have moved. At a charge of +2 the state that counts is that search's, with opposed moments and no net spin, and lies 0.15 eV below the state with no net spin from which the search began, which is part of its gain on relaxing.", "Last, this hybrid relaxed the defect straight from each supplied structure. At +4, +3, +2 and +1 that gave the state that counts, whose gain on relaxing is from there.", "With r²SCAN, VASP also relaxed the states that are stable or nearly so in a larger supercell, of 144 atoms whose images lie 12.7 Å apart, and corrected them likewise. That changed their energies by −0.05 eV at +4, −0.05 eV at +3, 0.00 eV at +2, −0.07 eV at +1 and +0.08 eV at 0. HSE06 wasn't run in that cell, and its energies at those charges are given the same changes. A still larger cell might move a level by up to as much again, either way. Any other charge takes the change of the nearest one that was repeated.", "As the Fermi level rises through the gap, the defect's charge goes from +1 to 0. (+1/0) lies 0.48 eV above the valence-band top and 1.75 eV below the conduction-band bottom. No negative state was found to be stable in the gap (though the crossing (0/−2) lies only 0.23 eV inside the conduction band).", "Counting from the valence-band top, the study from r²SCAN's energies, in the same gap, has (+4/+1) at 0.04 eV; (+1/0) at 0.66 eV. Not all of that study's levels are settled.", "At a charge of 0, it has 1 C at 1.40 Å and 1 Si at 1.59 Å. At a charge of +1, with one unpaired electron and 54% of the atoms' spin on one C, it has 1 C at 1.39 Å.", "At a charge of +4 it can rearrange, but the best such structure that was found misses being stable by 0.23 eV where it comes nearest: it has 4 Si at 1.81 to 2.14 Å, and one C atom has moved 2.5 Å away from it, and two C have formed a bond of 1.27 Å.", "The defect's own relaxation in HSE06 gained 0.02 eV at +4, 0.01 eV at +3, 0.16 eV at +2, 0.00 eV at +1, 0.00 eV at 0, 0.01 eV at −1 and 0.00 eV at −2.", "At a charge of +1 the defect can capture an electron from the conduction-band bottom, which frees 1.75 eV. The atoms then move, by 3.5 amu^½ Å in mass-weighted distance, and give 1.90 eV to phonons, which is more than that, so it gives off no light. Of that relaxation, 0.11 eV is the correction for the cell's size, mostly for the ions' polarisation beyond it. The motion and its forces are only those within the cell. By the forces that set off that motion, the phonons' mean energy is 44 meV, and so the Huang–Rhys factor is 44. The two states' parabolas cross 0.00 eV up, which is the classical barrier to capture without light. Any error in HSE06's gap passes into these energies. Stiff modes rule the phonons' mean energy, so the Huang–Rhys factor is a lower bound. This hybrid's light, as it's calculated here, wasn't checked against measurement.", "The search was cut short on the side of more positive charges, so one that isn't counted may be stable near the valence band.", "The search can miss holes that are trapped on separate anions, and the hybrid was given a further start for them only where its notes say so, on one choice of atoms. So a state with several holes may lie lower than any here, by some tenths of an eV or more, which would move or add levels on the valence band's side."], "on DD-RSH-CAM": ["Our DFT code then relaxed the perfect cell and eight of the defect's structures in DD-RSH-CAM, on the same lattice. The perfect cell's atoms hardly moved. The valence-band top is the perfect cell's highest level, moved by DD-RSH-CAM's step from its k-point to the true top, and the gap of 2.4 eV is DD-RSH-CAM's by our DFT code. DD-RSH-CAM's share of exact exchange falls from 100% at short range to 15% at long range, which is the inverse of the crystal's electronic permittivity, and is half way between at 0.3 Å.", "The study in r²SCAN has these doubts. The closed shell at a charge of +2 came out unstable beside a stable open one, from whose structure it may not have been started. So a lower form or spin of it may have been missed, and its energy and levels aren't settled. The hybrid started only from what was supplied, and from that study's structures, so a level beside a charge of +2 isn't settled here either.", "At each structure's end our DFT code searched for a lower electronic state, with the net spin free. The atoms were held in that search, so it can miss a state that is lower only once they have moved. At a charge of +2 the state that counts is that search's, with opposed moments and no net spin, and lies 0.18 eV below the state with no net spin from which the search began, which is part of its gain on relaxing.", "Last, this hybrid relaxed the defect straight from each supplied structure. At +4, +3, +2 and +1 that gave the state that counts, whose gain on relaxing is from there.", "With r²SCAN, VASP also relaxed the states that are stable or nearly so in a larger supercell, of 144 atoms whose images lie 12.7 Å apart, and corrected them likewise. That changed their energies by −0.05 eV at +4, −0.05 eV at +3, 0.00 eV at +2, −0.07 eV at +1 and +0.08 eV at 0. DD-RSH-CAM wasn't run in that cell, and its energies at those charges are given the same changes. A still larger cell might move a level by up to as much again, either way. Any other charge takes the change of the nearest one that was repeated.", "As the Fermi level rises through the gap, the defect's charge seems to go from +4 to +1, then 0. (+4/+1) isn't settled, and came out 0.05 eV above the valence-band top and 2.40 eV below the conduction-band bottom. It takes more than one electron at once (negative U), and there the charge +3 lies 0.30 eV higher and +2 lies 1.40 eV higher. (+1/0) lies 0.67 eV above the valence-band top and 1.77 eV below the conduction-band bottom. No negative state was found to be stable in the gap (though the crossing (0/−2) lies only 0.14 eV inside the conduction band).", "Counting from the valence-band top, the study from r²SCAN's energies, in HSE06's gap of 2.2 eV, has (+4/+1) at 0.04 eV; (+1/0) at 0.66 eV. That puts (+4/+1) 2.19 eV and (+1/0) 1.56 eV below HSE06's conduction-band bottom. Not all of that study's levels are settled.", "At a charge of 0, it has 1 C at 1.40 Å and 1 Si at 1.58 Å. At a charge of +1, with one unpaired electron and 54% of the atoms' spin on one C, it has 1 C at 1.39 Å. At a charge of +4, it has 4 Si at 1.79 to 2.15 Å, and one C atom has moved 2.5 Å away from it, and two C have formed a bond of 1.26 Å.", "At a charge of −2 it can rearrange, but the best such structure that was found misses being stable by 0.28 eV where it comes nearest: it has 4 Si at 1.78 Å.", "The defect's own relaxation in DD-RSH-CAM gained 0.03 eV at +4, 0.02 eV at +3, 0.20 eV at +2, 0.01 eV at +1, 0.01 eV at 0, 0.01 eV at −1 and 0.01 eV at −2.", "At a charge of +1 the defect can capture an electron from the conduction-band bottom, which frees 1.77 eV. The atoms then move, by 3.5 amu^½ Å in mass-weighted distance, and give 1.88 eV to phonons, which is more than that, so it gives off no light. Of that relaxation, 0.11 eV is the correction for the cell's size, mostly for the ions' polarisation beyond it. The motion and its forces are only those within the cell. By the forces that set off that motion, the phonons' mean energy is 42 meV, and so the Huang–Rhys factor is 44. The two states' parabolas cross 0.00 eV up, which is the classical barrier to capture without light. Any error in DD-RSH-CAM's gap passes into these energies. Stiff modes rule the phonons' mean energy, so the Huang–Rhys factor is a lower bound. This hybrid's light, as it's calculated here, wasn't checked against measurement.", "That near the valence-band top, and at so high a charge, (+4/+1) may not lie in the gap at all, given the error of the correction for the cell's size. The study stops at a charge of +4, though the defect may have more electrons to lose. So a level may be missing where the Fermi level is low.", "The search can miss holes that are trapped on separate anions, and the hybrid was given a further start for them only where its notes say so, on one choice of atoms. So a state with several holes may lie lower than any here, by some tenths of an eV or more, which would move or add levels on the valence band's side.", "At a charge of +4 it has in effect taken one C's site in the first supercell, so the atom without a site is the host's."]}, "run_times": ["HSE06 single point, with a search for lower states, in our DFT code (72 atoms): 109 s on 8 vCPUs (AMD EPYC).", "HSE06 relaxation, with a search for lower states, in our DFT code (72 atoms): 56 s on 8 vCPUs (AMD EPYC).", "HSE06 band edges of the host in our DFT code (2 atoms): 8 s on 16 vCPUs (AMD EPYC).", "HSE06 relaxation, with a search for lower states, in our DFT code, 3 runs (73 atoms): 12 to 19 s each on one H200.", "DD-RSH-CAM single point, with a search for lower states, in our DFT code (72 atoms): 137 s on 8 vCPUs (AMD EPYC).", "DD-RSH-CAM relaxation, with a search for lower states, in our DFT code (72 atoms): 61 s on 8 vCPUs (AMD EPYC).", "DD-RSH-CAM band edges of the host in our DFT code (2 atoms): 14 s on 16 vCPUs (AMD EPYC).", "DD-RSH-CAM relaxation, with a search for lower states, in our DFT code, 3 runs (73 atoms): 19 to 31 s each on one H200.", "HSE06 relaxation, with a search for lower states, in our DFT code, 5 runs (73 atoms): 13 to 20 s each on one H100.", "HSE06 single point, with a search for lower states, in our DFT code (73 atoms): 14 s on one H100.", "DD-RSH-CAM relaxation, with a search for lower states, in our DFT code, 5 runs (73 atoms): 19 to 32 s each on one H100.", "DD-RSH-CAM single point, with a search for lower states, in our DFT code (73 atoms): 12 s on one H100.", "HSE06 single point of a reference in our DFT code (2 atoms): 10 s on 8 vCPUs (AMD EPYC).", "r²SCAN single point, with a search for lower states, in our DFT code, 4 runs (72 to 73 atoms): 20 to 49 s each on 8 vCPUs (AMD EPYC, AMD EPYC 9755).", "r²SCAN single point of a reference in our DFT code (2 atoms): 9 s on 8 vCPUs (AMD EPYC).", "G₀W₀ of the host in our DFT code (2 atoms): 11 s on 16 vCPUs (AMD EPYC 9755).", "G₀W₀ of a doped supercell in our DFT code, 2 runs (73 atoms): 83 to 142 s each on 16 vCPUs (AMD EPYC, AMD EPYC 9755)."]}